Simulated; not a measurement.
{"formula": "TlErCr2O8", "space_group": "P-3m1", "property": "refractive index and optical absorption", "method": {"name": "r²SCAN by independent particles, moved to HSE06's gap, without excitons, local fields, phonons or spin–orbit coupling", "program": "our DFT code", "known_error": "We have no test with 4f electrons held in the core, and in our tests on 54 other crystals with direct gaps over 1.2 eV, it missed the refractive index measured below the gap by 3% on average."}, "notes": ["If p, d or f levels of Tl form a band edge, spin–orbit coupling mixes them, which can brighten a weak or forbidden transition, though not one that parity forbids. The 4f electrons of Er are held in the core, so every transition from or to them is missing, and the real crystal can absorb light below these onsets.", "The chromate ion also absorbs light below this gap, by an excitation within the ion, so the gap is no edge of absorption. The onsets and the Abbe number are then too high, and the index too low.", "The onsets share the error of HSE06's gap. We have no test on chromates, and in our tests on 35 oxides of other early transition metals with wide gaps, HSE06 lay 1.0 eV above the measured edge of absorption on average.", "The remaining notes are on the crystal's structure and ground state.", "Er is calculated as trivalent, with its 4f electrons held in the core, so their moment and levels are left out. Its PAW file is pslibrary's, regenerated with an added f projector that was set by agreement with VASP.", "The gap in r²SCAN is usually too narrow, but the 4f levels that are left out, above all Pr's and Tb's, can really lie inside a wide gap, and make the real one narrower still.", "The ground state's values with spin–orbit coupling are our DFT code's without it, plus the changes that VASP finds in r²SCAN, since our DFT code can't add it with our PAW files that hold 4f electrons in the core."], "values": {"refractive_index_at_long_wavelengths": 2.0, "electronic_permittivity": 3.99, "refractive_index_at_589_nm": 2.08, "birefringence_at_long_wavelengths": 0.018, "birefringence_at_589_nm": 0.006, "abbe_number": 16, "onset_of_direct_absorption_at_1_per_μm_eV": 4.1, "onset_above_band_gap_eV": 0.25, "onset_of_direct_absorption_at_10_per_μm_eV": 4.18, "direct_absorption_at_589_nm_per_μm": 0, "efficiency_of_an_ideal_solar_cell_0.5_μm_thick_by_direct_absorption_percent": 0.0}, "structure": {"cell": {"a": 5.701, "c": 7.558}, "sites": [["Tl", "1a", 0, 0, 0], ["Er", "1b", 0, 0, 0.5], ["Cr", "2d", "1/3", "2/3", 0.2467], ["O", "2d", "1/3", "2/3", 0.0358], ["O", "6i", 0.175, 0.825, 0.3182]], "relaxed_in": "r²SCAN", "starting_structure": "a calculated one from the Alexandria database"}, "ground_state": {"method": "r²SCAN", "program": "our DFT code", "energy_above_hull_meV_per_atom": 0, "magnetic_order_without_4f_moments": "none"}, "notes_on_the_results": {"notes": ["Every transition is moved up by 1.07 eV, which makes the least direct gap 3.97 eV, as in HSE06. The band gap in HSE06 is 3.85 eV, and without phonons nothing is absorbed between the two.", "The transition across r²SCAN's least direct gap, at A, is forbidden or nearly so: its Kane energy 2|p|²/m is under 0.01 eV. The first transition at that point whose mean Kane energy is 1 eV or more lies 0.17 eV higher.", "The polarisations' onsets lie close together: their spread, from where one reaches 1 per μm to where all do, is 0.06 eV.", "Up to 11 eV, the mean ε₂, smoothed by 0.1 eV, has peaks of 7.3 at 4.6 eV, 5.3 at 6.3 eV, 5.4 at 8.4 eV and 5.3 at 9.2 eV."]}, "run_times": {"this_property": ["Our DFT code, HSE06 single point with band energies (12 atoms, 48 k-points, bands at 4 k-points): 31 s on 16 vCPUs (AMD EPYC).", "Our DFT code, r²SCAN single point with independent-particle optics (12 atoms, 100 k-points, 108 bands, k·p interpolation between the k-points): 61 s on 4 vCPUs (Intel Xeon).", "Our DFT code, r²SCAN single point with independent-particle optics (12 atoms, 100 k-points, 1 k-point for the optics, 37 empty bands): 25 s on 4 vCPUs (Intel Xeon).", "Together these used 14 vCPU-minutes."]}}